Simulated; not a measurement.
{"material": "amorphous SiO₂/largely crystalline HfO₂ with an oxide layer of 50% Ce and 50% Ge", "family": "dipole layers between amorphous silica and largely crystalline hafnia", "design": {"dopant": "Ge", "codopant": "Ce", "share": 50}, "added_cations_1e14_per_cm2": {"Ce": 3.63, "Ge": 3.63}, "method": "Learned potentials made this structure. NEP89 quenched the two films, and PET-MAD relaxed them, and then, with every mass set to 25 u, melted the middle of the stack at 5000 K, held it at 3200 K for 4.5 ps, cooled it to 1400 K in 9 ps and then to 100 K, and relaxed it. r²SCAN at 500 eV (PAW, Γ point, dipole correction) then relaxed it for up to 12 steps, towards 0.12 eV/Å. Atoms tagged 0 stayed where the potentials put them, and those tagged 2 moved as one body. The undoped stacks' and crystalline oxides' values were calculated beforehand in the DFT code, with the same PAW files. A threshold shift is the vacuum step of a blank, which is the same stack with a layer of HfO₂, less this stack's.", "check_against_measurements": "This method missed its check: for six elements, differences between mean shifts were 0.32 V off, where 0.25 was allowed and predicting no change gives 0.44. That supports a large change's direction, and not its size. The other quantities are unchecked. No measured shift was compared for Ce. No measured shift was compared for Ge.", "limits": "There is no silicon channel, gate metal or fixed charge, and the layer was put at the interface by hand. The potentials have no explicit long-range electrostatics. PET-MAD's energies favour large dipoles more than r²SCAN's do, so it probably exaggerates differences between layers. The slab's free faces can set its gap. The melt's height is fixed by an assumed volume for each oxide, which the added thickness mostly repeats.", "note": "This is one small glass. Its step scatters from glass to glass by 0.6 to 1.2 V, depending on the layer, so only the mean of many is a prediction. A state's shares are as the DFT code divides it among the atoms, and another division would give other shares.", "zero_of_the_shifts": "The blank only adds HfO₂ to HfO₂, which should shift nothing, yet its vacuum step lies 0.26 ± 0.05 V from that of the stack with no layer, for an unknown cause. So the zero of these shifts is unsure by about that much, and those from the blank were mostly more negative than the measured ones.", "threshold_shift_of_all_cells_V": {"mean": -0.392, "standard_error": 0.061, "cells": 122, "mean_from_the_stack_with_no_layer": -0.126}, "r2SCAN": {"vacuum_step_hafnia_less_silica_eV": -1.393, "slab_gap_eV": 2.108, "highest_filled_state_shares": {"Si": 0.01, "O": 0.89, "Hf": 0.01, "Ce": 0.09, "Ge": 0.0}, "lowest_empty_state_shares": {"Si": 0.0, "O": 0.03, "Hf": 0.0, "Ce": 0.97, "Ge": 0.0}, "threshold_shift_V": -0.115, "largest_force_left_eV_per_angstrom": 0.781, "dopants": {"Ce": {"effective_coordination_number": 3.75, "oxygen_bond_angstrom": 2.148, "share_of_its_oxygens_on_Si": 0.42, "share_of_its_oxygens_on_Hf": 0.42}, "Ge": {"effective_coordination_number": 4.21, "oxygen_bond_angstrom": 1.783, "share_of_its_oxygens_on_Si": 0.43, "share_of_its_oxygens_on_Hf": 0.36}}, "Si_O_Si_bridges": 42, "oxygens_on_one_Si": 12, "O_O_bonds": 0}, "structure_from_the_learned_potentials": {"cell_angstrom": [10.5, 10.5, 30.0], "elements": "Si O O O O O O Si O Si O O Si O Si Si O O O O O O O Si O Si Si Si O Si O O Si O Si O O O Si Si O O O O O O Si Si O O O O O O Si Si O O O O O Si Si O O O O Si O Si O Si O Hf Hf O Hf Hf Hf O O Hf Hf O O Hf Hf O Hf O O O O O O O Hf O Hf Hf O O O Hf O O O O O O Hf O O Hf O O O Hf O O O Hf O O O Hf O Hf O O O O O O O Hf Hf O Hf Hf O O O O O O Ce Ge O O O O O O O O O Ge Ge Ce O Ce O Ge O O Ce O", "tags": "000101010101000101100110101010011100000101101001111000110010110010111110122221212221221211212122211112212211221111111222222112211121212112212111111111111111111111111111", "positions_angstrom": [[4.192, 7.309, 6.534], [10.113, 2.678, 7.21], [5.676, 0.878, 5.412], [2.707, 4.938, 11.664], [7.445, 2.252, 6.917], [1.352, 5.725, 13.7], [2.158, 2.069, 6.688], [5.719, 9.908, 11.379], [2.629, 6.923, 6.306], [1.256, 1.87, 12.585], [1.363, 6.406, 8.634], [2.261, 7.369, 10.764], [7.486, 5.762, 8.868], [6.693, 7.176, 8.755], [5.198, 10.013, 6.231], [8.178, 0.307, 10.024], [8.448, 8.192, 6.667], [7.675, 5.263, 10.378], [8.221, 7.392, 11.865], [10.499, 6.681, 6.267], [5.989, 3.708, 5.544], [3.638, 2.668, 10.764], [10.227, 7.933, 10.161], [3.377, 1.341, 7.484], [9.432, 4.263, 19.122], [1.363, 6.176, 7.006], [0.239, 9.711, 13.848], [5.959, 2.256, 6.294], [6.457, 9.38, 12.726], [1.162, 3.162, 7.37], [6.44, 9.789, 7.252], [8.837, 4.869, 12.811], [0.884, 6.81, 10.113], [9.454, 9.69, 14.89], [8.837, 1.728, 7.514], [5.156, 6.067, 6.174], [8.263, 9.516, 9.07], [6.666, 4.734, 7.914], [5.213, 7.354, 9.372], [1.181, 4.88, 12.283], [4.788, 8.552, 5.628], [4.48, 0.365, 11.808], [4.617, 6.16, 10.287], [4.737, 2.256, 7.394], [6.674, 0.48, 10.559], [1.644, 3.34, 8.925], [6.424, 5.077, 6.32], [4.746, 6.962, 16.272], [8.714, 6.831, 14.881], [0.359, 0.748, 13.276], [0.69, 3.413, 12.79], [8.926, 6.031, 8.185], [8.643, 1.626, 9.122], [3.774, 10.405, 6.9], [4.123, 1.908, 12.134], [7.837, 5.745, 11.928], [4.245, 7.67, 8.131], [7.83, 5.786, 5.819], [5.282, 8.671, 10.383], [1.404, 4.589, 6.683], [9.017, 10.109, 11.25], [9.4, 8.517, 11.431], [8.938, 6.659, 6.674], [8.978, 0.225, 6.902], [0.782, 8.43, 17.112], [2.813, 1.052, 8.981], [0.34, 5.585, 11.077], [2.314, 2.238, 9.934], [1.207, 1.674, 10.967], [3.409, 6.39, 11.345], [6.346, 5.537, 12.633], [8.029, 9.513, 7.46], [4.023, 4.639, 14.255], [9.549, 1.582, 24.162], [4.302, 9.415, 23.061], [0.803, 7.976, 24.585], [6.05, 1.58, 24.162], [0.884, 8.403, 19.185], [9.549, 6.831, 24.16], [4.3, 9.73, 20.92], [2.551, 8.298, 22.768], [7.799, 9.418, 23.064], [2.551, 6.828, 24.158], [4.202, 4.438, 20.875], [0.797, 5.535, 24.527], [0.8, 4.164, 23.059], [9.534, 5.837, 20.471], [7.795, 5.538, 24.534], [2.573, 0.588, 20.404], [0.738, 6.972, 20.684], [7.802, 2.73, 24.588], [4.21, 0.031, 15.546], [6.051, 3.05, 22.772], [0.82, 9.739, 20.832], [7.802, 7.979, 24.588], [4.3, 7.976, 24.586], [7.799, 4.168, 23.062], [2.585, 7.258, 19.021], [7.75, 8.425, 19.075], [6.091, 0.492, 20.493], [5.761, 7.358, 15.084], [2.551, 3.048, 22.767], [4.298, 2.727, 24.586], [4.349, 8.358, 19.278], [7.796, 0.289, 24.536], [9.538, 0.329, 22.577], [2.435, 1.998, 18.907], [10.171, 5.363, 16.488], [0.803, 2.726, 24.586], [2.546, 0.324, 22.576], [2.534, 5.848, 20.481], [6.091, 9.748, 18.975], [4.323, 6.946, 20.781], [4.055, 3.279, 19.074], [9.589, 7.103, 18.728], [8.04, 8.43, 17.027], [9.902, 1.782, 18.694], [0.801, 9.414, 23.06], [9.549, 8.303, 22.773], [6.046, 0.328, 22.576], [0.797, 0.286, 24.529], [4.3, 4.166, 23.059], [2.547, 5.574, 22.575], [7.639, 1.832, 19.992], [9.373, 2.4, 15.378], [6.051, 6.828, 24.161], [6.044, 5.577, 22.574], [6.05, 5.821, 20.498], [0.795, 1.751, 20.809], [6.08, 7.193, 18.999], [4.301, 0.285, 24.532], [6.626, 4.02, 15.027], [6.052, 8.301, 22.773], [4.776, 2.911, 17.244], [9.538, 5.578, 22.575], [0.778, 3.155, 19.349], [9.596, 0.573, 20.383], [9.55, 3.052, 22.773], [2.551, 1.579, 24.159], [9.711, 7.308, 16.641], [4.3, 5.534, 24.531], [7.866, 6.986, 20.649], [7.789, 4.433, 20.928], [0.787, 4.453, 20.942], [4.487, 1.705, 20.296], [0.994, 0.776, 16.493], [9.236, 4.378, 14.939], [6.029, 3.991, 16.747], [5.239, 5.571, 16.943], [7.852, 9.801, 20.893], [3.21, 6.872, 15.619], [2.798, 1.867, 13.093], [5.374, 2.745, 12.762], [6.071, 4.216, 19.181], [3.819, 6.991, 12.792], [4.452, 8.204, 17.248], [2.401, 4.502, 18.928], [7.774, 3.482, 19.246], [3.046, 6.098, 14.092], [7.406, 8.418, 14.385], [2.615, 9.753, 18.888], [9.614, 0.699, 16.717], [9.55, 9.709, 18.922], [5.596, 4.266, 13.597], [7.611, 3.46, 17.393], [10.337, 8.595, 12.728], [2.733, 9.719, 16.243], [1.616, 9.207, 14.445]]}, "structure_after_r2SCAN": {"cell_angstrom": [10.5, 10.5, 30.0], "elements": "Si O O O O O O Si O Si O O Si O Si Si O O O O O O O Si O Si Si Si O Si O O Si O Si O O O Si Si O O O O O O Si Si O O O O O O Si Si O O O O O Si Si O O O O Si O Si O Si O Hf Hf O Hf Hf Hf O O Hf Hf O O Hf Hf O Hf O O O O O O O Hf O Hf Hf O O O Hf O O O O O O Hf O O Hf O O O Hf O O O Hf O O O Hf O Hf O O O O O O O Hf Hf O Hf Hf O O O O O O Ce Ge O O O O O O O O O Ge Ge Ce O Ce O Ge O O Ce O", "tags": "000101010101000101100110101010011100000101101001111000110010110010111110122221212221221211212122211112212211221111111222222112211121212112212111111111111111111111111111", "positions_angstrom": [[4.192, 7.309, 6.534], [10.113, 2.678, 7.21], [5.676, 0.878, 5.412], [2.715, 5.045, 11.69], [7.445, 2.252, 6.917], [1.306, 5.866, 13.682], [2.158, 2.069, 6.688], [5.713, 9.942, 11.367], [2.629, 6.923, 6.306], [1.278, 2.009, 12.571], [1.363, 6.406, 8.634], [2.311, 7.462, 10.711], [7.486, 5.762, 8.868], [6.693, 7.176, 8.755], [5.198, 10.013, 6.231], [8.173, 0.319, 10.013], [8.448, 8.192, 6.667], [7.699, 5.313, 10.401], [8.28, 7.515, 11.72], [10.499, 6.681, 6.267], [5.989, 3.708, 5.544], [3.639, 2.732, 10.759], [10.32, 8.093, 10.152], [3.377, 1.341, 7.484], [9.55, 5.107, 19.032], [1.363, 6.176, 7.006], [0.329, 9.897, 13.788], [5.959, 2.256, 6.294], [6.466, 9.45, 12.714], [1.162, 3.162, 7.37], [6.44, 9.789, 7.252], [8.848, 5.195, 12.936], [0.916, 6.92, 10.087], [9.657, 9.894, 14.925], [8.837, 1.728, 7.514], [5.156, 6.067, 6.174], [8.263, 9.516, 9.07], [6.666, 4.734, 7.914], [5.213, 7.354, 9.372], [1.175, 5.012, 12.27], [4.788, 8.552, 5.628], [4.511, 0.459, 11.818], [4.625, 6.178, 10.306], [4.737, 2.256, 7.394], [6.661, 0.491, 10.521], [1.644, 3.34, 8.925], [6.424, 5.077, 6.32], [4.486, 7.319, 16.297], [8.429, 7.429, 15.05], [0.302, 0.97, 13.301], [0.722, 3.531, 12.701], [8.926, 6.031, 8.185], [8.643, 1.626, 9.122], [3.774, 10.405, 6.9], [4.149, 2.004, 12.131], [7.845, 5.93, 11.922], [4.245, 7.67, 8.131], [7.83, 5.786, 5.819], [5.271, 8.689, 10.387], [1.404, 4.589, 6.683], [9.046, 10.208, 11.244], [9.456, 8.626, 11.432], [8.938, 6.659, 6.674], [8.978, 0.225, 6.902], [0.773, 9.462, 17.031], [2.813, 1.052, 8.981], [0.348, 5.717, 11.064], [2.332, 2.251, 9.926], [1.254, 1.684, 10.984], [3.421, 6.484, 11.348], [6.327, 5.686, 12.559], [8.029, 9.513, 7.46], [3.986, 4.833, 14.294], [9.636, 2.568, 24.057], [4.388, 10.401, 22.956], [0.89, 8.962, 24.481], [6.137, 2.566, 24.058], [0.963, 9.328, 19.068], [9.636, 7.817, 24.056], [4.401, 10.656, 20.813], [2.638, 9.285, 22.664], [7.886, 10.404, 22.96], [2.638, 7.814, 24.053], [4.278, 5.396, 20.773], [0.884, 6.522, 24.423], [0.887, 5.151, 22.955], [9.622, 6.764, 20.348], [7.882, 6.524, 24.43], [2.678, 1.494, 20.304], [0.787, 7.921, 20.589], [7.888, 3.716, 24.483], [5.096, -0.113, 15.12], [6.138, 4.037, 22.668], [0.906, 10.691, 20.707], [7.888, 8.966, 24.484], [4.386, 8.962, 24.482], [7.886, 5.154, 22.958], [2.614, 8.137, 18.912], [7.813, 9.323, 18.998], [6.152, 1.401, 20.365], [5.553, 7.475, 15.106], [2.637, 4.034, 22.663], [4.385, 3.713, 24.482], [4.395, 9.231, 19.133], [7.882, 1.275, 24.432], [9.625, 1.315, 22.472], [2.554, 2.894, 18.837], [10.364, 6.318, 16.324], [0.89, 3.713, 24.481], [2.633, 1.31, 22.471], [2.585, 6.761, 20.376], [6.113, 10.624, 18.851], [4.391, 7.892, 20.653], [4.166, 4.179, 18.996], [9.628, 7.992, 18.604], [7.969, 9.274, 16.947], [10.205, 2.552, 18.489], [0.888, 10.401, 22.955], [9.636, 9.289, 22.668], [6.132, 1.314, 22.472], [0.884, 1.272, 24.425], [4.387, 5.152, 22.955], [2.634, 6.56, 22.47], [7.796, 2.724, 19.825], [9.694, 3.106, 15.567], [6.137, 7.814, 24.057], [6.131, 6.563, 22.47], [6.118, 6.736, 20.39], [0.861, 2.705, 20.741], [6.144, 8.052, 18.855], [4.388, 1.271, 24.428], [6.574, 4.411, 15.004], [6.138, 9.287, 22.668], [5.051, 3.335, 17.365], [9.625, 6.564, 22.471], [0.899, 4.05, 19.263], [9.695, 1.49, 20.241], [9.637, 4.038, 22.668], [2.637, 2.565, 24.055], [9.705, 8.22, 16.486], [4.387, 6.52, 24.426], [7.933, 7.915, 20.555], [7.913, 5.379, 20.825], [0.874, 5.413, 20.837], [4.578, 2.65, 20.271], [1.698, 1.425, 16.11], [9.157, 5.162, 15.132], [6.043, 4.576, 16.697], [4.925, 5.956, 17.108], [7.909, 10.748, 20.78], [2.996, 7.105, 15.622], [2.824, 1.929, 13.12], [5.334, 2.91, 12.804], [6.17, 5.034, 19.192], [3.778, 7.131, 12.796], [4.316, 8.73, 17.088], [2.491, 5.392, 18.836], [7.876, 4.403, 19.167], [2.984, 6.272, 14.107], [6.914, 9.039, 14.734], [2.724, 10.631, 18.806], [10.238, 1.391, 16.529], [9.593, 10.581, 18.823], [5.539, 4.489, 13.558], [7.711, 4.528, 17.299], [10.449, 8.747, 12.708], [3.146, 10.414, 15.735], [1.831, 9.602, 14.292]]}, "run_times": ["melt and quench of 2 cells with the learned potential PET-MAD, 64 runs (168 atoms): 2,917 to 5,629 s each on 4 vCPUs (AMD EPYC, Intel Xeon).", "r²SCAN relaxation, 128 runs (168 atoms): 474 to 12,619 s each on 16 vCPUs (AMD EPYC, Intel Xeon).", "HSE06 single point, 4 runs (168 atoms): 518 to 1,249 s each on 16 vCPUs (AMD EPYC, Intel Xeon)."]}